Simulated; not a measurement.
{"formula": "SrIr2GeSi", "space_group": "I4mm", "property": "Bader charges", "method": {"name": "r²SCAN, with Bader's analysis of the density", "program": "our DFT code", "known_error": "In our tests on over 100 crystals, our DFT code's and VASP's mean charges of an element differed by 0.01 e in the median, and by about 0.3 e at most, in perchlorates, where our DFT code's match a calculation with all the electrons."}, "notes": ["A Bader charge is not an oxidation state: in a salt it's usually smaller, and in an alloy it also counts how the atoms share the space.", "Our own script averages the atoms' charges, and gives any maximum of the density on a bond between two like atoms of a non-metal or metalloid to those atoms.", "Electrons between the atoms, as in an electride, count as an atom's unless the density has a maximum there.", "The values leave out spin–orbit coupling."], "values": {"mean_charges_e": {"Sr": 1.4, "Ir": -1.19, "Ge": 0.05, "Si": 0.94}, "mean_basin_volumes_Å3": {"Sr": 17.1, "Ir": 22.2, "Ge": 17.5, "Si": 13.1}}, "structure": {"cell": {"a": 4.16, "c": 10.642}, "sites": [["Sr", "2a", 0, 0, 0], ["Ir", "4b", 0, 0.5, 0.2458], ["Ge", "2a", 0, 0, 0.3731], ["Si", "2a", 0, 0, 0.6381]], "relaxed_in": "r²SCAN", "starting_structure": "a calculated one from the Open Quantum Materials Database"}, "ground_state": {"method": "r²SCAN", "program": "our DFT code", "energy_above_hull_meV_per_atom": 0, "magnetic_order": "none"}, "repeats": [{"of": "Bader's analysis", "report": ["The program critic2 divided VASP's r²SCAN density of our DFT code's structure among the atoms by Bader's method.", "Bader charges, in e, as each element's mean: Sr +1.39, Ir −1.18, Ge +0.06 and Si +0.91."]}], "run_times": {"this_property": ["Our DFT code, r²SCAN single point with Bader charges (5 atoms, 972 k-points): 30 s on 4 vCPUs (AMD EPYC)."]}}